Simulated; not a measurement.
{"formula": "InGa2Sb3", "space_group": "Cc", "property": "point defect", "of": {"defect": "Ga on In's site"}, "method": {"name": "HSE06 supercell at one k-point, with the atoms held where r²SCAN+rVV10 left them after a search in PBEsol, and corrected for its size", "program": "VASP 6.6.1, with our DFT code for the band gap and the permittivities, and pydefect 0.10.1 for the correction", "known_error": "This sort of defect wasn't checked systematically, but donors' levels deeper than 0.1 eV were 0.3 eV from measured ones on average, and anion vacancies' 0.5 eV."}, "notes": ["An electron that might trap itself beside it wasn't sought. Only the nearest neighbours are listed, so longer bonds may be left out.", "The remaining notes are on the crystal's structure and ground state.", "The ground state's two gaps alone don't show whether spin–orbit coupling has inverted the bands.", "With spin–orbit coupling a gap in r²SCAN+rVV10 is usually too narrow, unless the bands are inverted, so it needn't be nearer the real one than the gap without."], "caution": "Some of these results are doubtful; see the notes after them.", "structure": {"cell": {"a": 7.64, "b": 13.249, "c": 7.629, "beta": 109.3}, "sites": [["In", "4a", 0, 0.0855, 0], ["Ga", "4a", 0.0002, 0.4168, -0.0002], ["Ga", "4a", 0.4995, 0.246, 0.9993], ["Sb", "4a", 0.3652, 0.4079, 0.1119], ["Sb", "4a", 0.3684, 0.2412, 0.6294], ["Sb", "4a", 0.3898, 0.0817, 0.1312]], "relaxed_in": "r²SCAN+rVV10", "starting_structure": "a calculated one from the Alexandria database"}, "values": {"host_band_gap_eV": 0.64, "stable_charges": [0], "transition_levels": []}, "ground_state": {"method": "r²SCAN+rVV10", "program": "our DFT code", "energy_above_hull_meV_per_atom": 7, "magnetic_order": "none"}, "notes_on_the_results": {"notes": ["Charges from +2 to −2 were calculated, in a supercell of 48 atoms whose images lie 11.7 Å apart. There, at one mean-value k-point, away from Γ, VASP relaxed 13 defect structures with PBEsol, and then, with r²SCAN+rVV10, the best at each charge that the defect held. A relaxation stops, often at its first step in the second functional, once it is predicted to gain under 4 meV more in the first or 8 meV in the second, and that gain is counted. One that runs out of steps may have up to 50 meV left. The size correction (after Kumagai and Oba) uses a static permittivity of 14.4 to 15.1 by axis, from our DFT code's perturbation theory with r²SCAN. That functional gives this crystal a direct gap of only 0.32 eV, so the permittivity is a rough one, from a coarse k-mesh that avoids the points of high symmetry.", "VASP then ran HSE06 on one of the defect's structures and on the perfect cell, with the atoms held. Those are the states that were stable in r²SCAN or might become so, and the hybrid hasn't tested any other charge. The valence-band top is the perfect cell's highest level, moved by r²SCAN's step from its k-point to the true top, and the gap of 0.6 eV is HSE06's by our DFT code. These values leave out spin–orbit coupling, which narrows the ground state's gap by 0.22 eV.", "The defect is neutral at every Fermi level, with no level found in the gap. No positive state was found to be stable in the gap. No negative state was found to be stable in the gap.", "Counting from the valence-band top, the study from r²SCAN+rVV10's energies, in the same gap, has no level in the gap.", "At a charge of 0, it has 4 Sb at 2.66 to 2.69 Å, where In had 4 Sb at 2.81 Å.", "The remaining notes are on the crystal's structure and ground state.", "In r²SCAN+rVV10, a gap as narrow as this crystal's is often half the real one, or less."]}, "run_times": {"this_property": ["Our DFT code, r²SCAN single point, 2 runs (12 atoms): 6 s (3×3×3 k-mesh) and 38 s (5×5×5 k-mesh) on 4 vCPUs.", "Our DFT code, r²SCAN single point with band energies, 4 runs (12 atoms, 4×4×4 k-mesh): from 13 s (bands at 4 k-points) to 68 s (bands at 94 k-points) on 4 vCPUs, summing to 1.9 min.", "Our DFT code, HSE06 single point with band energies (12 atoms, 36 k-points, bands at 1 k-point): 3.6 min on 16 vCPUs (Intel Xeon).", "Our DFT code, r²SCAN DFPT permittivity and Born charges with their ground state (12 atoms, 3×3×3 k-mesh): 8.5 min on 4 vCPUs (AMD EPYC 9R45).", "Our DFT code, r²SCAN DFPT Γ-point phonons with their ground state (12 atoms, 3×3×3 k-mesh): 3.0 min on one H100 GPU.", "pydefect, finite-size charge corrections, 11 runs: 2 to 3 s each on 4 vCPUs (AMD EPYC), summing to 26 s.", "Its runs, timed or not, include those on the perfect crystal, and the semilocal search for the defect's structures."]}}